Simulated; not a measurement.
{"formula": "GaBi", "space_group": "F-43m", "property": "orbital make-up of the electronic states", "method": {"name": "r²SCAN+rVV10, with Löwdin's projections of the states", "program": "our DFT code", "known_error": "In our tests on 61 crystals, our DFT code and VASP agreed within 0.05 eV on a centre and 1 point on a share nine times in ten, but another choice of orbitals often changes a share by 10 to 60% of itself, and typically moves a centre by 0.1 eV, or by 0.3 for an early metal's d and 0.7 for a metal's p."}, "notes": ["Our DFT code projects the states on free atoms' orbitals, made orthogonal by Löwdin's method, and our own script averages over energy, so counts and shares are approximate.", "A shell's centre is the mean energy of the middle 80% of its filled states, over all its element's atoms, and its marks are the means around their 10% and 90% points. Its count includes its share of the bonds, so a formally empty shell has one too.", "Energies are from the Fermi level, and states are counted down to −17 eV. A shell may have gaps between its marks, so its centre is a mean and needn't be a level. Weight in a distant band can pull a mark far out, and the centre too.", "Densities of states are of both spins, and are converged to about 5%, except beside narrow peaks and in dips. Those at the Fermi level are averaged over about 0.1 eV, so beside a steep edge they take in its tail.", "The rest of the states lies in shells that aren't named, such as most elements' outer s, or in no orbital, as between the atoms.", "These states are calculated without spin–orbit coupling, which would split Bi 6p."], "caution": "The crystal's structure or ground state is in some doubt; see the notes after the results.", "values": {"filled_shells": {"Ga 4s": {"electrons_per_atom": 1.2, "centre_eV": -6.59, "lower_mark_eV": -11.3, "upper_mark_eV": -3.8}, "Ga 4p": {"electrons_per_atom": 2.0, "centre_eV": null, "lower_mark_eV": null, "upper_mark_eV": -1.2}, "Bi 6s": {"electrons_per_atom": 1.6, "centre_eV": -11.33, "lower_mark_eV": -12.2, "upper_mark_eV": -7.7}, "Bi 6p": {"electrons_per_atom": 3.2, "centre_eV": -2.98, "lower_mark_eV": -6.5, "upper_mark_eV": -1.1}}, "states_at_the_fermi_level_per_eV_per_atom": 0.051, "mean_states_per_eV_per_atom_in_ranges_from_the_fermi_level": {"−1.5 to 0 eV": 0.33, "−0.3 to 0 eV": null, "0 to 0.3 eV": null, "0 to 1.5 eV": 0.24}, "shares_at_the_fermi_level_percent": {"Bi 6p": 60, "Ga 4p": 24, "Ga 4s": 9, "Bi 6s": 5, "the rest": 2}, "states_at_the_fermi_level_per_eV_per_atom_of_its_element": {"Ga 4s": 0.009, "Ga 4p": 0.025, "Bi 6s": 0.005, "Bi 6p": 0.062}}, "structure": {"cell": {"a": 6.318}, "sites": [["Ga", "4a", 0, 0, 0], ["Bi", "4c", 0.25, 0.25, 0.25]], "relaxed_in": "r²SCAN+rVV10", "starting_structure": "a calculated one from the Materials Project"}, "ground_state": {"method": "r²SCAN+rVV10", "program": "our DFT code", "energy_above_hull_meV_per_atom": 5, "magnetic_order": "none"}, "notes_on_the_results": {"notes": ["Part of Ga 4p lies far down, among the s bands, which pull its lower mark down to −11.4 eV, and can pull its centre too, which comes out at −3.68 eV, so neither is given as a value.", "No value is given for the mean density of states from −0.3 to 0 eV or from 0 to 0.3 eV, since the k-mesh may be too coarse for them.", "Within 1.5 eV of the Fermi level the density of states, per eV and atom and averaged over about 0.1 eV, is highest (0.82) at the upper end of that range.", "The remaining notes are on the crystal's structure and ground state.", "Only estimates put some other structures of this formula higher, so one may still be lower. They rest partly on a stored DFT result in our DFT code's r²SCAN, shifted by a fit to the scale of our DFT code's r²SCAN+rVV10, and partly on a structure that a learned potential relaxed, and DFT didn't.", "The ground state's bands, in r²SCAN+rVV10, touch or overlap only slightly, and that functional can close a real gap."]}, "run_times": {"this_property": ["Our DFT code, r²SCAN+rVV10 single point with density of states (2 atoms, 10×10×10 k-mesh, 18×18×18 k-mesh for the density of states): 11 s on 4 vCPUs (AMD EPYC)."]}}